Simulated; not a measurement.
{"formula": "Tl2PbNpCl8", "space_group": "P2/m", "property": "magnetic ground state among collinear orders", "method": {"name": "r²SCAN+rVV10", "program": "dft", "known_error": "On compounds of Ce, Yb and the actinides in our tests, it told rightly whether a magnet has a net moment or is an antiferromagnet in 29 of 41, and gave moments to 30 of 43 that have no magnetic order."}, "notes": ["The moments are spins alone, and a site's is that within a sphere whose radius is about 0.4 of its atom's shortest bond.", "A partly filled 5f shell has several states in r²SCAN, and a calculation can end in one that is up to 0.1 eV per atom above the lowest, with another gap and another ranking of the magnetic orders.", "The moments on neptunium are the spins alone, without the orbital moment, which opposes the spin and is usually as large or larger. The real moments on neptunium, and their order, may be quite different, or they may vanish."], "caution": "Some of these results are doubtful; see the notes after them.", "values": {"magnetic_order": "ferromagnetic", "kind_of_order_is_decided_in_this_method": false, "net_moment_μB_per_formula_unit": 3.0, "magnetisation_T": 0.093, "site_moments_μB": {"Np": 2.86}, "list_of_orders": [{"order": "spins opposed in none of the Np–Np pairs at 5.71 Å, none at 7.59 Å and all at 8.87 Å", "energy_meV_per_magnetic_atom": -0.2}, {"order": "parallel spins", "energy_meV_per_magnetic_atom": 0}, {"order": "spins opposed in all of the Np–Np pairs at 5.71 Å, none at 7.59 Å and none at 8.87 Å", "energy_meV_per_magnetic_atom": 0.0}, {"order": "spins opposed in none of the Np–Np pairs at 5.71 Å, all at 7.59 Å and none at 8.87 Å", "energy_meV_per_magnetic_atom": 0.0}]}, "structure": {"cell": {"a": 7.594, "b": 8.866, "c": 5.711, "beta": 103.05}, "sites": [["Tl", "2i", 0, 0.2452, 0], ["Pb", "1g", 0.5, 0, 0.5], ["Np", "1h", 0.5, 0.5, 0.5], ["Cl", "2m", 0.2751, 0, 0.032], ["Cl", "2n", 0.3029, 0.5, 0.0712], ["Cl", "4o", 0.2839, 0.2756, 0.5656]], "relaxed_in": "r²SCAN+rVV10", "starting_structure": "a calculated one from the Alexandria database"}, "ground_state": {"method": "r²SCAN+rVV10", "program": "dft", "energy_above_hull_meV_per_atom": null}, "notes_on_the_results": {"notes": ["By their coarse meshes of k-points, the list's energies can be several meV off.", "The lowest orders that were compared lie within 1 meV per magnetic atom of each other, so in this method the crystal would order only below about 10 K, if at all, unless other pairs of spins couple more strongly.", "The crystal's relaxation moved far from the starting structure.", "The magnetic order is undecided, since the lowest states are too close to rank with confidence. One of them has opposed spins and no net moment, and the values are for another.", "This is the lowest state found from nine collinear starts. The list's distances and energies, per Np, are from rougher runs with fewer k-points, on the structure relaxed from parallel spins. With the full k-points, and relaxed only where that promised a gain, the best other state lies 0.1 meV per Np higher. The gap depends on the order: in r²SCAN+rVV10 and on the same k-points, another state, with opposed spins and no net moment, has a gap that is 0.06 eV wider. In the rougher runs, an opposed order at +0.1 meV per Np has a gap in r²SCAN+rVV10 that is 0.13 eV wider than parallel spins'. The list leaves out further states, from +0.1 up.", "r²SCAN puts the filled 5f levels of neptunium too high and the empty ones too low, so the real gap may be much wider than r²SCAN's, as it was by 1.5 to 2 eV in our tests of three dioxides. The ground state leaves out spin–orbit coupling, which may narrow or close its gap.", "The f electrons can settle in several states here, and a plain start needn't reach the lowest. So after a first relaxation and search of the magnetic orders, the DFT code searched for it, on coarse settings and with no symmetry imposed. The r²SCAN+rVV10 structure and order were then found again, starting from that search's orbitals. A lower state may still exist, as in a larger cell. The starts and orders that this record tells of are the second search's. Each search of the orbitals was also tried with a negligible U, of 10⁻⁶ eV, which can change where it ends. The crystal isn't compared with competing phases, since their orbitals weren't searched in that way. The ground state wasn't run with spin–orbit coupling, since such a run can't be started from chosen orbitals here."]}}